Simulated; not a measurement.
{"formula": "TiBi", "space_group": "P4/nmm", "property": "Bader charges", "method": {"name": "r²SCAN+rVV10, with Bader's analysis of the density", "program": "our DFT code", "known_error": "In our tests on over 100 crystals, our DFT code's and VASP's mean charges of an element differed by 0.01 e in the median, and by about 0.3 e at most, in perchlorates, where our DFT code's match a calculation with all the electrons."}, "notes": ["A Bader charge is not an oxidation state: in a salt it's usually smaller, and in an alloy it also counts how the atoms share the space.", "Our own script averages the atoms' charges, and gives any maximum of the density on a bond between two like atoms of a non-metal or metalloid to those atoms.", "Electrons between the atoms, as in an electride, count as an atom's unless the density has a maximum there.", "The values leave out spin–orbit coupling."], "caution": "The crystal's structure or ground state is in some doubt; see the notes after the results.", "structure": {"origin_choice": 2, "cell": {"a": 3.527, "c": 7.797}, "sites": [["Ti", "2c", 0.25, 0.25, 0.0919], ["Bi", "2c", 0.25, 0.25, 0.7103]], "relaxed_in": "r²SCAN+rVV10", "starting_structure": "a calculated one from the Open Quantum Materials Database"}, "values": {"mean_charges_e": {"Ti": 0.79, "Bi": -0.79}, "mean_basin_volumes_Å3": {"Ti": 13.9, "Bi": 34.5}}, "ground_state": {"method": "r²SCAN+rVV10", "program": "our DFT code", "energy_above_hull_meV_per_atom": 37, "magnetic_order": "none"}, "notes_on_the_results": {"notes": ["The remaining notes are on the crystal's structure and ground state.", "Another structure of this formula, one built by analogy with a form of TiSb, in space group P6_3/mmc, lies 8 meV per atom below the crystal."]}, "run_times": {"this_property": ["Our DFT code, r²SCAN+rVV10 single point with Bader charges (4 atoms, 2,250 k-points): 21 s on 4 vCPUs (Intel Xeon)."]}}